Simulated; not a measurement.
{"formula": "Ag2ZnGeS4", "space_group": "I-4", "property": "Seebeck coefficient against doping and temperature", "of": {"carriers": "electrons"}, "method": {"name": "Boltzmann equation at a constant relaxation time, on HSE06's bands with spin–orbit coupling, as our own script fitted them to its levels and r²SCAN's", "program": "The DFT code and BoltzTraP2 26.3.1"}, "notes": ["BoltzTraP2 interpolated the bands from 247 k-points that symmetry leaves distinct, and misses further points near the edges by about 2 meV.", "Each mass is that of one parabolic band with as many electrons and the same conductivity or Seebeck coefficient.", "The values without an axis are for grains of all orientations side by side.", "While one sign of carrier conducts, the coefficient depends on how the relaxation time changes with energy, and not on its length. The second set of values has scattering in proportion to the density of states, which in doped crystals missed measurements by more, nearly always falling short, and sometimes had the wrong sign.", "The highest power factor is sought among the dopings of 10¹⁷ to 10²¹ per cm³ that give the coefficient the carriers' own sign, and leave the Fermi level within 0.5 eV of the gap.", "Doping only moves the Fermi level in the static crystal's bands, which is crude at 10²¹ per cm³. Phonon drag and polarons are left out, and whether the crystal can be so doped or so heated isn't calculated.", "The remaining notes are on the crystal's structure and ground state.", "r²SCAN puts Cu's and Ag's filled d levels too high, so such a compound's gap is typically 0.6 to 1.1 eV too narrow, and can close."], "caution": "Some of these results are doubtful; see the notes after them.", "structure": {"cell": {"a": 5.743, "c": 10.414}, "sites": [["Ag", "2a", 0, 0, 0], ["Ag", "2c", 0, 0.5, 0.25], ["Zn", "2b", 0, 0, 0.5], ["Ge", "2d", 0, 0.5, 0.75], ["S", "8g", 0.2101, 0.2598, 0.6275]], "relaxed_in": "r²SCAN", "starting_structure": "a calculated one from the Materials Project"}, "values": {"net_doping_per_cm3": [1e+18, 1e+19, 1e+20, 1e+21], "seebeck_coefficient_microvolt_per_K": {"300 K": [-290, -119, -31, null], "600 K": [-381, -194, -63, null], "900 K": [-438, -246, -95, null]}, "seebeck_coefficient_with_scattering_by_density_of_states_microvolt_per_K": {"300 K": [-239, -80, -10, null], "600 K": [-326, -143, -23, null], "900 K": [-378, -187, -38, null]}, "seebeck_coefficient_by_axis_microvolt_per_K": {"a": {"300 K": [-290, -119, -32, null], "600 K": [-381, -194, -63, null], "900 K": [-438, -246, -96, null]}, "c": {"300 K": [-290, -118, -31, null], "600 K": [-381, -193, -63, null], "900 K": [-437, -245, -93, null]}}, "conductivity_over_relaxation_time_1e18_per_ohm_m_s": {"300 K": [0.13, 1.3, 9.8, null], "600 K": [0.12, 1.2, 9.6, null], "900 K": [0.11, 1.1, 9.1, null]}, "conductivity_over_relaxation_time_by_axis_1e18_per_ohm_m_s": {"a": {"300 K": [0.13, 1.3, 9.8, null], "600 K": [0.12, 1.2, 9.5, null], "900 K": [0.11, 1.1, 9.1, null]}, "c": {"300 K": [0.13, 1.3, 9.9, null], "600 K": [0.13, 1.2, 9.7, null], "900 K": [0.12, 1.1, 9.2, null]}}, "fermi_level_above_the_conduction_band_bottom_eV": {"300 K": [-0.02, 0.07, 0.33, null], "600 K": [-0.1, 0.04, 0.32, null], "900 K": [-0.2, -0.01, 0.29, null]}, "conductivity_mass_in_electron_masses": {"300 K": [0.21, 0.22, 0.29, null], "600 K": [0.23, 0.24, 0.29, null], "900 K": [0.25, 0.25, 0.31, null]}, "seebeck_mass_in_electron_masses": {"300 K": [0.2, 0.21, 0.23, null], "600 K": [0.21, 0.21, 0.23, null], "900 K": [0.22, 0.22, 0.24, null]}, "highest_power_factor_over_relaxation_time_1e10_W_per_m_K2_s": {"300 K": 1.8, "600 K": 4.9, "900 K": 8.7}, "doping_at_that_power_factor_per_cm3": {"300 K": 8e+18, "600 K": 2e+19, "900 K": 5e+19}, "seebeck_coefficient_at_that_power_factor_microvolt_per_K": {"300 K": -133, "600 K": -138, "900 K": -136}, "gap_of_these_bands_eV": 2.16}, "ground_state": {"method": "r²SCAN", "program": "dft", "energy_above_hull_meV_per_atom": 0, "magnetic_order": "none"}, "notes_on_the_results": {"notes": ["The bands are r²SCAN's, corrected by a fit to HSE06's own levels at 44 k-points. Near the edges the fit misses a point that is left out of it by about 2 meV, on average.", "The bands have a gap of 2.16 eV, against a gap of 1.44 eV in r²SCAN with spin–orbit coupling.", "Within 0.3 eV of their bottom, the conduction bands have minima at Γ (one valley).", "A null Seebeck coefficient at one doping is where the Fermi level would lie over 0.5 eV beyond the gap, which wasn't calculated."], "on_the_method": {"known_error": "In our only tests with gaps over 1 eV in r²SCAN, on three oxides and TiCoSb, whose gaps reach 2.2 eV, it fell short of all 14 measured coefficients, typically by a third."}}, "run_times": {"this_property": ["r²SCAN+SOC single point with band energies, 3 runs (8 atoms, 4×4×4 k-mesh): from 19 s (bands at 39 k-points) to 34 s (bands at 115 k-points) on 16 vCPUs (AMD EPYC), summing to 84 s.", "r²SCAN+SOC single point with band energies, 3 runs (8 atoms, 4×4×4 k-mesh): from 15 s (bands at 3 k-points) to 28 s (bands at 6 k-points) on 4 vCPUs (AMD EPYC), summing to 69 s.", "Gaussian-process model of a hybrid's correction to the bands, 3 runs: 1 to 2 s each on 4 vCPUs (AMD EPYC), summing to 4 s.", "HSE06+SOC single point with band energies, 2 runs (8 atoms, 3×3×3 k-mesh, light settings): 2.0 min (bands at 17 k-points) and 2.8 min (bands at 21 k-points) on 16 vCPUs (AMD EPYC).", "BoltzTraP2, band interpolation and Boltzmann transport (8 atoms, 10 bands, 247 irreducible k-points): 4 s on 4 vCPUs (AMD EPYC).", "BoltzTraP2, band interpolation and search for valleys (8 atoms, 10 bands, 247 irreducible k-points): 2 s on 4 vCPUs (AMD EPYC).", "Together these used 1.7 vCPU-hours."]}}